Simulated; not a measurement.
{"formula": "LaY2Mg9", "space_group": "R-3m", "property": "electric field gradients and quadrupole couplings", "method": {"name": "r²SCAN", "program": "dft", "known_error": "In our tests on 74 crystals, none a known magnet or with a U, 83 quadrupole couplings lay typically 10% from the measured ones, but small ones can be far off, and in four salts with nearly degenerate d orbitals Fe's Mössbauer splittings were mostly 1.6 to 3 times too large."}, "notes": ["The gradients are for atoms at rest. Vzz is the tensor's principal value of largest size. A coupling is the size of eQVzz/h, for the isotope's tabulated quadrupole moment Q (Stone, IAEA, INDC(NDS)-0833, 2021). A site's number counts its element's sites in the structure's order.", "The gradients are those of the magnetic state, whose order, uneven filling of the orbitals or slight distortion can give a site a gradient or an asymmetry that the structure's symmetry forbids. Where it makes a site's atoms differ, the largest is given. An NQR line leaves out the hyperfine field of that order, which would split it."], "caution": "Some of these results are doubtful; see the notes after them.", "values": {"sites": {"La": {"Vzz_1e21_V_per_m2": -3.31, "asymmetry": 0.0, "Vzz_axis": "along c", "isotope": "139La", "quadrupole_coupling_size_MHz": 16.5, "highest_NQR_line_MHz": 3.54}, "Y": {"Vzz_1e21_V_per_m2": null}, "Mg1": {"Vzz_1e21_V_per_m2": 0.37, "asymmetry": 0.0, "isotope": "25Mg", "quadrupole_coupling_size_MHz": 1.78, "highest_NQR_line_MHz": 0.534}, "Mg2": {"Vzz_1e21_V_per_m2": -0.56, "asymmetry": 0.0, "isotope": "25Mg", "quadrupole_coupling_size_MHz": 2.71, "highest_NQR_line_MHz": 0.814}, "Mg3": {"Vzz_1e21_V_per_m2": 0.22, "asymmetry": 0.74, "isotope": "25Mg", "quadrupole_coupling_size_MHz": 1.06, "highest_NQR_line_MHz": 0.292}}}, "structure": {"cell": {"a": 6.07, "c": 29.497}, "sites": [["La", "3a", 0, 0, 0], ["Y", "6c", 0, 0, 0.1441], ["Mg", "3b", 0, 0, 0.5], ["Mg", "6c", 0, 0, 0.3341], ["Mg", "18h", 0.1642, 0.8358, 0.2487]], "relaxed_in": "r²SCAN", "starting_structure": "a calculated one from the Alexandria database"}, "ground_state": {"method": "r²SCAN", "program": "dft", "energy_above_hull_meV_per_atom": 17, "magnetic_order": "antiferromagnetic", "kind_of_order_is_decided_in_this_method": false}, "notes_on_the_results": {"notes": ["In 10²¹ V/m², Vzz comes out as +0.28 (asymmetry 0.00) at Y. That isn't given as a value, since it changes much with the k-points.", "At Mg1, Mg2 and Mg3, a coarser mesh of k-points may change the gradient by up to a quarter, or by 0.04 × 10²¹ V/m² where it is small.", "The remaining notes are on the crystal's structure and ground state.", "The magnetic order is undecided, since the lowest states are too close to rank with confidence. DFT often gives a metal weak moments that the real one lacks, so this one's may not be real."]}, "run_times": {"this_property": ["r²SCAN single point with electric field gradients, 2 runs (24 atoms, spin-polarised): 67 s (128 k-points) and 3.9 min (392 k-points) on 16 vCPUs (AMD EPYC)."]}}